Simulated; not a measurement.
{"formula": "La7Ir3", "space_group": "P6_3mc", "property": "Mössbauer parameters", "of": {"nucleus": "193Ir"}, "method": {"name": "r²SCAN", "program": "dft", "known_error": "These runs use's own PAW data, which differ from the ground state's."}, "notes": ["Spin–orbit coupling is left out, which can move the gradients at and beside Ir. In our tests it moved some heavy elements' by next to nothing, and Bi's in Bi₂Se₃ by over half.", "Where the asymmetry is near 1, the signs and Vzz's axis say little."], "structure": {"cell": {"a": 10.156, "c": 6.619}, "sites": [["La", "2b", "1/3", "2/3", 0], ["La", "6c", 0.1257, 0.8743, 0.246], ["La", "6c", 0.463, 0.537, 0.5488], ["Ir", "6c", 0.187, 0.813, 0.7822]], "relaxed_in": "r²SCAN", "starting_structure": "a calculated one from the Materials Project"}, "values": {"sites": {"Ir": {"isomer_shift_mm_per_s": 2.85, "quadrupole_splitting_mm_per_s": -4.14, "Vzz_1e21_V_per_m2": -23.9, "asymmetry": 0.89, "Vzz_axis": "at 64° to its shortest bond (to La)"}}}, "ground_state": {"method": "r²SCAN", "program": "dft", "energy_above_hull_meV_per_atom": 0, "magnetic_order": "none"}, "notes_on_the_results": {"notes": ["The parameters are for atoms at rest. Velocities are for the γ ray of 73 keV. The splitting has the sign of eQVzz, for the ground level's tabulated quadrupole moment Q of +751 mb (Stone, IAEA, INDC(NDS)-0833, 2021).", "By Löwdin's projections in the DFT code, Ir's d orbitals hold 8.09 electrons, and dxy + dx²−y² − (dxz + dyz)/2 − dz² is −0.04, with z along the axis of Vzz. These counts move charge from anions to cations, so they compare only between sites with like neighbours, and to about 0.03 electron. A positive imbalance makes Vzz more positive, but uneven p orbitals, which aren't counted, often outweigh it.", "The isomer shift is against Ir metal, from the density at the nucleus by a straight line that is fitted to the measured shifts of 7 sites. So few sites make the known error itself unsure, and five of them are complex ions, which we calculated in salts of our own choice."]}, "run_times": {"this_property": ["r²SCAN single point with electric field gradients (20 atoms, 490 k-points): 74 s on 16 vCPUs (Intel Xeon).", "r²SCAN single point with electric field gradients on a coarser k-mesh as a check (20 atoms, 200 k-points): 1.7 min on 4 vCPUs (Intel Xeon).", "r²SCAN single point (20 atoms, 200 k-points): 32 s on 16 vCPUs (AMD EPYC).", "Together these used 35 vCPU-minutes."]}}